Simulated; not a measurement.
{"formula": "C20H10Cl2N2", "space_group": "C2/c", "property": "Bader charges", "method": {"name": "r²SCAN+rVV10, with Bader's analysis of the density", "program": "our DFT code", "known_error": "In our tests on over 100 crystals, our DFT code's and VASP's mean charges of an element differed by 0.01 e in the median, and by about 0.3 e at most, in perchlorates, where our DFT code's match a calculation with all the electrons."}, "notes": ["Sites are numbered by element in the order of the structure's list, and are given only where an element's atoms differ by 0.05 e or more.", "A Bader charge is not an oxidation state: in a salt it's usually smaller, and in an alloy it also counts how the atoms share the space.", "Our own script averages the atoms' charges, and gives any maximum of the density on a bond between two like atoms of a non-metal or metalloid to those atoms."], "caution": "The crystal's structure or ground state is in some doubt; see the notes after the results.", "structure": {"cell": {"a": 3.752, "b": 26.011, "c": 14.817, "beta": 95.67}, "sites": [["C", "8f", 0.0621, 0.1892, 0.2062], ["C", "8f", 0.0658, 0.0965, 0.2065], ["C", "8f", 0.0673, 0.0087, 0.2063], ["C", "8f", 0.0691, 0.0868, 0.7056], ["C", "8f", 0.1253, 0.1438, 0.1637], ["C", "8f", 0.1338, 0.0397, 0.6624], ["C", "8f", 0.1438, 0.1324, 0.6606], ["C", "8f", 0.1727, 0.4151, 0.4668], ["C", "8f", 0.2305, 0.3685, 0.424], ["C", "8f", 0.2389, 0.4605, 0.4233], ["H", "8f", 0.073, 0.4163, 0.533], ["H", "8f", 0.1063, 0.1692, 0.6924], ["H", "8f", 0.1761, 0.3324, 0.457], ["H", "8f", 0.1969, 0.4973, 0.4543], ["H", "8f", 0.2202, 0.1436, 0.097], ["N", "8f", 0.1329, 0.0522, 0.1644], ["Cl", "8f", 0.1394, 0.2464, 0.1525]], "relaxed_in": "r²SCAN+rVV10", "starting_structure": "a measured one from the Crystallography Open Database"}, "values": {"mean_charges_e": {"C": 0.11, "H": 0.07, "N": -1.27, "Cl": -0.22}, "charges_of_unlike_sites_e": {"C1": 0.08, "C2": 0.56, "C3": 0.6, "C4": 0.0, "C5": 0.03, "C6": -0.01, "C7": -0.03, "C8": -0.02, "C9": -0.04, "C10": -0.03, "H1": 0.06, "H2": 0.05, "H3": 0.04, "H4": 0.08, "H5": 0.1}, "mean_basin_volumes_Å3": {"C": 9.8, "H": 6.3, "N": 15.1, "Cl": 29.5}}, "ground_state": {"method": "r²SCAN+rVV10", "program": "our DFT code", "energy_above_hull_meV_per_atom": 284, "magnetic_order": "none"}, "notes_on_the_results": {"notes": ["The basins leave out 3% of the cell, where the density is under 0.001 electrons per bohr³.", "The remaining notes are on the crystal's structure and ground state.", "Its volume ends 6% smaller than in the measured structure from which it began. The calculation leaves out thermal and zero-point expansion.", "In our tests on crystals of molecules, so narrow a gap in r²SCAN+rVV10 was typically 25 to 40% narrower than HSE06's, which may itself be too narrow."]}, "run_times": {"this_property": ["Our DFT code, r²SCAN+rVV10 single point with Bader charges (68 atoms, 80 k-points): 44 s on 16 vCPUs (Intel Xeon)."]}}